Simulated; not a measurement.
{"series": "Capture at the levels of Al_Si–Al_Si in β-Si₃N₄", "what_changes": "the charge", "about": "These values are gathered from the members' own records, and the series may have further members that aren't given here. A pair of members is compared in the methods that have both. The methods disagree on it if two put it in opposite orders, each by more than any stated margin, and it's otherwise too close to tell if one is within that margin. Signs are counted likewise. A percentage is null where the mean size is within the margin. Agreement between methods doesn't show that they're right.", "quantities": [{"quantity": "the level above the valence band, in eV", "methods_and_checks": ["DFT, in supercells of 120 to 224 sites, with the screened hybrid HSE06, r²SCAN with 1/ε∞ of exact exchange (DD-r²SCAN), the middle-range hybrid HISS and plain r²SCAN. Each has its own band edges and its own curves, along the line between the two charges' minima. A small v is a vacancy. HSE06's levels passed their lab check, missing 55 measured ones, mostly in Si, Ge and GaN, by 0.13 eV on average (10% of the gap), while HISS's and r²SCAN's failed it. HSE06's differences within a host missed by 0.14 eV, nearly their own mean size, its only three in oxides were about 0.4 eV too shallow, and no gate oxide or silicon nitride was checked."], "members": [{"member": "(0/-1)", "note": "Its own record has further notes. It's outside the gap in r²SCAN.", "DD-r²SCAN": 0.72, "HISS": 0.8, "r²SCAN": -0.34}, {"member": "(-1/-2)", "note": "Its own record has further notes.", "HSE06": 1.6, "DD-r²SCAN": 2.21, "HISS": 2.11, "r²SCAN": 1.09}]}, {"quantity": "the mean of the two charges' relaxation energies, in eV", "methods_and_checks": ["DFT, in supercells of 120 to 224 sites, with the screened hybrid HSE06, r²SCAN with 1/ε∞ of exact exchange (DD-r²SCAN), the middle-range hybrid HISS and plain r²SCAN. Each has its own band edges and its own curves, along the line between the two charges' minima. A small v is a vacancy. These missed their lab check: 20 in HSE06, mostly in GaN, were too large by 0.17 eV on average (53% of their mean), as an offset and not a factor, though changes within a host were good to 28%."], "members": [{"member": "(0/-1)", "note": "Its own record has further notes. r²SCAN's rests on an extended curve. In HSE06, DD-r²SCAN and HISS the relaxation energy of Al_Si–Al_Si(0) is from a calculated point that the curves leave out, where the carrier has partly spread.", "HSE06": 2.55, "DD-r²SCAN": 2.76, "HISS": 3.11}, {"member": "(-1/-2)", "note": "Its own record has further notes. r²SCAN's rests on an extended curve.", "HSE06": 0.86, "DD-r²SCAN": 0.96, "r²SCAN": 0.7}]}, {"quantity": "the classical barrier to capturing an electron, in eV, where the level is in the gap and the curves give one under 2.5", "methods_and_checks": ["DFT, in supercells of 120 to 224 sites, with the screened hybrid HSE06, r²SCAN with 1/ε∞ of exact exchange (DD-r²SCAN), the middle-range hybrid HISS and plain r²SCAN. Each has its own band edges and its own curves, along the line between the two charges' minima. A small v is a vacancy. These missed their lab check: half of 16 in HSE06 were 0.12 to 2.3 eV where the measured activation energy is under 0.09, so a high one doesn't show that the real capture is slow."], "members": [{"member": "(0/-1)", "note": "Its own record has further notes."}, {"member": "(-1/-2)", "note": "Its own record has further notes. HSE06's is over 2.5."}]}, {"quantity": "the classical barrier to capturing a hole, in eV, where the level is in the gap and the curves give one under 2.5", "methods_and_checks": ["DFT, in supercells of 120 to 224 sites, with the screened hybrid HSE06, r²SCAN with 1/ε∞ of exact exchange (DD-r²SCAN), the middle-range hybrid HISS and plain r²SCAN. Each has its own band edges and its own curves, along the line between the two charges' minima. A small v is a vacancy. These missed their lab check: half of 16 in HSE06 were 0.12 to 2.3 eV where the measured activation energy is under 0.09, so a high one doesn't show that the real capture is slow."], "members": [{"member": "(0/-1)", "note": "Its own record has further notes. HSE06's and DD-r²SCAN's rest on an extended curve."}, {"member": "(-1/-2)", "note": "Its own record has further notes. HSE06's, DD-r²SCAN's, HISS's and r²SCAN's rest on an extended curve."}]}]}